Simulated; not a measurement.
{"formula": "Au2(Se2O5)(SeO3)2", "space_group": "C2/c", "property": "point defect", "of": {"defect": "interstitial H"}, "method": {"name": "HSE06 supercell at one k-point, with the atoms held where r²SCAN left them after a search in PBEsol, and corrected for its size", "program": "VASP 6.6.1, with our DFT code for the band gap and the permittivities, and pydefect 0.10.1 for the correction"}, "notes": ["Charges from +1 to −1 were calculated, in a supercell of 102 atoms whose images lie 12.0 Å apart. There, at one mean-value k-point, away from Γ, VASP relaxed eleven defect structures with PBEsol, and then, with r²SCAN, the best at each charge that the defect held. A relaxation stops, often at its first step in the second functional, once it is predicted to gain under 4 meV more in the first or 8 meV in the second, and that gain is counted. One that runs out of steps may have up to 50 meV left. The size correction (after Kumagai and Oba) uses a static permittivity of 5.4 to 10.7 by axis.", "Only its likeliest places were calculated, so a lower one may have been missed. Only the nearest neighbours are listed, so longer bonds may be left out.", "The remaining notes are on the crystal's structure and ground state.", "In our tests on compounds of Rh, Ir, Pd, Pt or Au with oxygen or a halogen, the gap in r²SCAN was typically 30 to 50% narrower than HSE06's, which may itself be too wide."], "caution": "Some of these results are doubtful; see the notes after them.", "values": {"host_band_gap_eV": 2.98, "stable_charges": [1, 0, -1], "further_charges_may_be_stable": true, "transition_levels": [{"charges": "+1/0", "above_valence_band_eV": 2.26, "below_conduction_band_eV": 0.72}, {"charges": "0/-1", "above_valence_band_eV": 2.84, "below_conduction_band_eV": 0.14}]}, "structure": {"cell": {"a": 20.503, "b": 4.189, "c": 13.412, "beta": 115.25}, "sites": [["Au", "4a", 0, 0, 0], ["Au", "4c", 0.25, 0.25, 0], ["Se", "8f", 0.0757, 0.2509, 0.2486], ["Se", "8f", 0.1675, 0.2377, 0.5877], ["O", "4e", 0, 0.0173, 0.25], ["O", "8f", 0.0342, 0.3575, 0.1096], ["O", "8f", 0.0966, 0.0102, 0.499], ["O", "8f", 0.1285, 0.0451, 0.7537], ["O", "8f", 0.1772, 0.4122, 0.4777], ["O", "8f", 0.2337, 0.0501, 0.1243]], "relaxed_in": "r²SCAN", "starting_structure": "a measured one from the Crystallography Open Database"}, "ground_state": {"method": "r²SCAN", "program": "our DFT code", "energy_above_hull_meV_per_atom": 0, "magnetic_order": "none"}, "notes_on_the_results": {"notes": ["VASP then ran HSE06 on four of the defect's structures and on the perfect cell, with the atoms held. Those are the states that were stable in r²SCAN or might become so, and the hybrid hasn't tested any other charge. The valence-band top is the perfect cell's highest level, moved by r²SCAN's step from its k-point to the true top, and the gap of 3.0 eV is HSE06's by our DFT code. These values leave out spin–orbit coupling, which widens the ground state's gap by 0.05 eV.", "As the Fermi level rises through the gap, the defect's charge goes from +1 to 0, then −1. (+1/0) lies 2.26 eV above the valence-band top and 0.72 eV below the conduction-band bottom. (0/−1) lies 2.84 eV above the valence-band top and 0.14 eV below the conduction-band bottom.", "Counting from the valence-band top, the study from r²SCAN's energies, in the same gap, has (+1/0) at 2.07 eV. That study's energy at a charge of 0 isn't plain r²SCAN's, whose self-interaction tends to spread a carrier. The trapped electron's energy is taken from its orbital, as calculated in the same structure without that carrier. Not all of that study's levels are settled.", "At a charge of +1, it has 1 O at 0.98 Å. At a charge of 0, with one unpaired electron and 56% of the atoms' spin on one Au, it has 1 O at 0.99 Å. At a charge of −1, it has 1 O at 1.02 Å, and 4 O atoms have moved 0.6 to 0.7 Å off their sites.", "With self-interaction taken out, the study in r²SCAN traps an electron 0.91 eV from the conduction-band bottom, at a charge of 0. Methods can differ by half an eV or more on such a carrier, even on one structure.", "No starting structure put a second electron into the first one's distortion, so a state with two may lie lower than any here, which would deepen its level or add one.", "In the study in r²SCAN, the last electron at a charge of −1 is bound hardly more deeply, if at all, than one that traps itself in the perfect crystal, which gains 0.47 eV with its self-interaction avoided. So it may belong or pass to the host, and that charge may not be stable. HSE06 often makes so wide a gap too narrow, by a few tenths of an eV or, in the widest, by over 2 eV, so levels may lie further from one edge or both than is given, and one just inside the true gap may be missed."], "on_the_method": {"known_error": "This sort of defect wasn't checked systematically, but donors' levels deeper than 0.1 eV were 0.3 eV from measured ones on average, and anion vacancies' 0.5 eV."}}, "run_times": {"this_property": ["Our DFT code, r²SCAN single point (34 atoms, 24 k-points): 18 s on 4 vCPUs (AMD EPYC).", "Our DFT code, HSE06 single point with band energies (34 atoms, 24 k-points, bands at 3 k-points): 4.2 min on 32 vCPUs (AMD EPYC).", "Our DFT code, r²SCAN single point with band energies (34 atoms, 48 k-points, bands at 4 k-points): 16 s on 16 vCPUs (AMD EPYC).", "Our DFT code, r²SCAN DFPT Γ-point phonons, permittivity and Born charges with their ground state (34 atoms, 40 k-points, further k-points of its own for the field's response): 3.6 min on 16 vCPUs (AMD EPYC).", "pydefect, finite-size charge corrections, 20 runs: 2 to 4 s each on 4 vCPUs, summing to 48 s.", "Its runs, timed or not, include those on the perfect crystal, and the semilocal search for the defect's structures."]}}